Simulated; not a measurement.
{"formula": "K2CuNbS4", "space_group": "Fddd", "property": "refractive index and optical absorption", "method": {"name": "r²SCAN+rVV10 by independent particles, moved to HSE06's gap, without excitons, local fields, phonons or spin–orbit coupling", "program": "dft", "known_error": "In our tests on 54 crystals with direct gaps over 1.2 eV, it missed the refractive index measured below the gap by 3% on average, while Abbe numbers were about a quarter too high, and absorption near the edge was often only half the measured."}, "notes": ["The onsets share the error of HSE06's gap. In our tests on nine compounds of Cu with an early transition metal, HSE06 was usually too wide, by 0.3 eV on average, and in two such oxides of Ag it was within 0.25.", "Coordinates of k are in the reciprocal axes of the conventional cell.", "The remaining notes are on the crystal's structure and ground state.", "A crystal with this formula and space group has been made, but this one began from another, predicted structure, and needn't have the same arrangement of atoms.", "r²SCAN+rVV10 puts Cu's and Ag's filled d levels too high, so such a compound's gap is typically 0.6 to 1.1 eV too narrow, and can close."], "caution": "Some of these results are doubtful; see the notes after them.", "structure": {"origin_choice": 2, "cell": {"a": 5.49, "b": 13.035, "c": 22.841}, "sites": [["K", "16g", 0.125, 0.125, 0.3029], ["Cu", "8a", 0.125, 0.125, 0.125], ["Nb", "8b", 0.125, 0.125, 0.625], ["S", "32h", 0.1237, 0.273, 0.8192]], "relaxed_in": "r²SCAN+rVV10", "starting_structure": "a calculated one from the Alexandria database"}, "values": {"refractive_index_at_long_wavelengths": 2.25, "electronic_permittivity": 5.08, "refractive_index_at_589_nm": 2.43, "refractive_index_at_589_nm_by_polarisation": {"along a": 2.58, "along b": 2.39, "along c": 2.32}, "birefringence_at_long_wavelengths": 0.223, "birefringence_at_589_nm": 0.265, "abbe_number": null, "onset_of_direct_absorption_at_1_per_μm_eV": 2.78, "onset_above_band_gap_eV": 0.38, "onset_of_direct_absorption_at_10_per_μm_eV": 3.28, "direct_absorption_at_589_nm_per_μm": 0, "efficiency_of_an_ideal_solar_cell_0.5_μm_thick_by_direct_absorption_percent": 6.1}, "ground_state": {"method": "r²SCAN+rVV10", "program": "dft", "energy_above_hull_meV_per_atom": 7, "magnetic_order": "none"}, "notes_on_the_results": {"notes": ["Every transition is moved up by 0.72 eV, which makes the least direct gap 2.78 eV, as in HSE06. The band gap in HSE06 is 2.40 eV, and without phonons nothing is absorbed between the two.", "The transition across r²SCAN+rVV10's least direct gap, at a point near k = (0.58, 0, 0), is weak: its Kane energy 2|p|²/m is 0.46 eV, as a mean over polarisations (0.00 along a, 1.4 along b and 0.00 along c). The first transition at that point whose mean Kane energy is 1 eV or more lies 2.59 eV higher.", "Some polarisation reaches 1 per μm at 2.78 eV, and at 3.05 eV all of them do, a spread of 0.27 eV. By axis, it is first reached at 3.05 eV along a, 2.78 eV along b and 2.90 eV along c.", "Up to 10 eV, the mean ε₂, smoothed by 0.1 eV, has peaks of 5.6 at 4.3 eV, 5.4 at 6.5 eV and 4.3 at 9.3 eV.", "The mean index rises by 0.1946 from 656 to 486 nm, for an Abbe number of 7.4, which doesn't count, since with phonons the crystal would absorb some of that light across its indirect gap.", "Sunlight (AM1.5G) offers 7.6 mA/cm² above the band gap of 2.40 eV, of which a film 500 nm thick on a mirror, with no reflection at its front, absorbs 3.2 by direct transitions. With only the radiative loss of a perfect absorber with that gap, a film's efficiency would be 6.1%. With so indirect a gap a real film also absorbs with a phonon's help, as silicon does, and could be far more efficient.", "The remaining notes are on the crystal's structure and ground state.", "The crystal lies 7 meV per atom above another structure of this formula, a measured one (COD 8103944) in space group Fddd too but with its atoms arranged differently."]}, "run_times": {"this_property": ["HSE06 single point with band energies (16 atoms, 30 k-points, bands at 5 k-points): 45 s on 16 vCPUs (Intel Xeon).", "r²SCAN+rVV10 single point with independent-particle optics (16 atoms, 48 k-points, 24-point k-mesh for the optics, 159 bands, k·p interpolation between the k-points): 2.7 min on 4 vCPUs (Intel Xeon).", "r²SCAN+rVV10 single point with independent-particle optics (16 atoms, 48 k-points, 1 k-point for the optics, 39 empty bands): 94 s on 4 vCPUs (Intel Xeon).", "Together these used 29 vCPU-minutes."]}}